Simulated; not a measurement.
{"formula": "MgAu2F8", "space_group": "P2_1/c", "property": "point defect", "of": {"defect": "O on F's site", "site": ["F", "4e", 0.0739, 0.0986, 0.19]}, "method": {"name": "r²SCAN supercell at one k-point, searched from several starting structures in PBEsol, corrected for its size, and set against HSE06's band edges", "program": "VASP 6.6.1, with our DFT code for the band edges and the permittivity, and pydefect 0.10.1 for the correction", "known_error": "Twenty-four acceptors' levels were 0.26 eV from measured ones on average, and mostly too deep; formation energies were 0.5 eV off for Schottky and Frenkel pairs, nearly all in halides, and a like calculation of neutral oxygen vacancies was 0.8 eV off."}, "notes": ["F₂ and O₂ are taken as no richer than at 1000 K and 1 bar, and all else is at 0 K.", "The remaining notes are on the crystal's structure and ground state.", "In our tests on compounds of Rh, Ir, Pd, Pt or Au with oxygen or a halogen, the gap in r²SCAN was typically 30 to 50% narrower than HSE06's, which may itself be too wide.", "With spin–orbit coupling a gap in r²SCAN is usually too narrow, so it needn't be nearer the real one than the gap without."], "caution": "Some of these results are doubtful; see the notes after them.", "values": {"host_band_gap_eV": 4.18, "stable_charges": [1, 0, -1], "transition_levels": [{"charges": "+1/0", "above_valence_band_eV": 0.06, "below_conduction_band_eV": 4.12}, {"charges": "0/-1", "above_valence_band_eV": 3.57, "below_conduction_band_eV": 0.61}], "formation_energy_with_fermi_level_at_valence_band_top_eV": {"+1": 2.09, "0": 2.15, "-1": 5.72}, "formation_energy_with_fermi_level_in_mid_gap_eV": 2.15, "growth_for_these_energies": {"favours_the_defect": "most", "chemical_potentials_from_elements_at_0_K_eV": {"O": -1.1, "F": -1.6}, "in_equilibrium_with": ["elemental Au", "O₂ gas at 1000 K and 1 bar", "solid MgF₂ from the Materials Project"]}, "unpaired_electrons": {"+1": 0, "0": 1, "-1": 0}, "capture_of_a_carrier": {"charge_before": -1, "captures": "hole", "zero_phonon_line_eV": 3.57, "relaxation_energy_eV": 0.56, "mean_phonon_energy_meV": 56, "huang_rhys_factor": 9.9, "classical_barrier_to_nonradiative_capture_eV": 4.07, "emission_peak_if_radiative_eV": 3.01, "emission_width_at_300_K_eV": 0.47}}, "structure": {"cell": {"a": 5.494, "b": 5.543, "c": 10.694, "beta": 109.55}, "sites": [["Mg", "2a", 0, 0, 0], ["Au", "4e", 0.3715, 0.206, 0.3363], ["F", "4e", 0.0739, 0.0986, 0.19], ["F", "4e", 0.1671, 0.2109, 0.4553], ["F", "4e", 0.3251, 0.6866, 0.521], ["F", "4e", 0.4287, 0.6974, 0.2788]], "relaxed_in": "r²SCAN", "starting_structure": "a measured one from the Crystallography Open Database"}, "ground_state": {"method": "r²SCAN", "program": "our DFT code", "energy_above_hull_meV_per_atom": 0, "magnetic_order": "none"}, "notes_on_the_results": {"notes": ["Charges from +1 to −1 were calculated, in a supercell of 88 atoms whose images lie 11.1 Å apart. There, at one mean-value k-point, away from Γ, VASP relaxed eleven defect structures with PBEsol, and then, with r²SCAN, the best at each charge that the defect held. A relaxation stops, often at its first step in the second functional, once it is predicted to gain under 4 meV more in the first or 8 meV in the second, and that gain is counted. One that runs out of steps may have up to 50 meV left. The size correction (after Kumagai and Oba) uses a static permittivity of 3.8 to 4.9 by axis. Of the four sites that F has, only three were calculated.", "Aligned by the mean electrostatic potential, HSE06's valence-band top lies 1.04 eV below r²SCAN's, and its conduction-band bottom 0.67 eV above r²SCAN's, whose gap is 2.47 eV with the supercell's settings. These values leave out spin–orbit coupling, which narrows the ground state's gap by 0.14 eV. Unless it is said below, a deep level stays put while those edges move, so its depth changes by that edge's shift.", "At a charge of −1, it has 1 Au at 1.90 Å and 1 Mg at 1.96 Å, where F had 1 Au at 1.94 Å and 1 Mg at 2.01 Å, and lies 0.3 Å off the site. At a charge of 0, with one unpaired electron and 81% of the atoms' spin on one O, it has 1 Au at 1.87 Å and 1 Mg at 2.11 Å, where F had 1 Au at 1.94 Å and 1 Mg at 2.01 Å. At a charge of +1, it has 1 Au at 1.84 Å and 1 Mg at 2.12 Å, where F had 1 Au at 1.94 Å and 1 Mg at 2.01 Å.", "At a charge of −1 the defect can capture a hole from the valence-band top, which frees 3.57 eV. The atoms then move, by 2.1 amu^½ Å in mass-weighted distance, and give 0.56 eV to phonons, so the emission peaks at 3.01 eV. Of that relaxation, 0.27 eV is the correction for the cell's size, mostly for the ions' polarisation beyond it. The motion and its forces are only those within the cell. By the forces that set off that motion, the phonons' mean energy is 56 meV, and so the Huang–Rhys factor is 9.9. That makes the band 0.42 eV wide at half its height in the cold, and 0.47 eV at 300 K. The two states' parabolas cross 4.1 eV up, which is the classical barrier to capture without light. Any error in HSE06's gap passes into these energies. Stiff modes rule the phonons' mean energy, so the Huang–Rhys factor is a lower bound. The hole is taken from its band's edge, though by this method it first traps itself in this crystal, by 0.66 eV, which would lower the zero-phonon line by as much. In our tests in GaN, this method's emission peaks were 0.15 to 0.9 eV too low.", "It didn't settle on every site, so a lower one may have been missed.", "The level (+1/0) lies inside r²SCAN's own valence band, and would leave the gap if it moved with that edge to HSE06's. The level (0/−1) lies inside r²SCAN's own conduction band, and would leave the gap if it moved with that edge to HSE06's. The level (+1/0) lies so near the valence-band top that the charge +1 may not be stable. By this method, the last hole at a charge of +1 is bound hardly more deeply, if at all, than one that traps itself in the perfect crystal, which gains 0.66 eV with its self-interaction avoided. So it may belong or pass to the host, and that charge may not be stable. By this method, the last electron at a charge of −1 is bound hardly more deeply, if at all, than one that traps itself in the perfect crystal, which gains 0.97 eV with its self-interaction avoided. So it may belong or pass to the host, and that charge may not be stable. Only the nearest neighbours are listed, so longer bonds may be left out. HSE06 often makes so wide a gap too narrow, by a few tenths of an eV or, in the widest, by over 2 eV, so levels may lie further from one edge or both than is given, and one just inside the true gap may be missed. The edges' error also passes into the formation energies of charged states, and of those with a shallow or localised carrier.", "The remaining notes are on the crystal's structure and ground state.", "Learned potentials relaxed some other structures of this formula and put them higher, and DFT didn't calculate them, so one may still be lower."]}, "run_times": {"this_property": ["Our DFT code, r²SCAN single point (22 atoms, 36 k-points): 12 s on 4 vCPUs (AMD EPYC).", "Our DFT code, HSE06 single point with band energies (22 atoms, 36 k-points, bands at 4 k-points): 2.1 min on 16 vCPUs (AMD EPYC).", "Our DFT code, r²SCAN single point with band energies (22 atoms, 72 k-points, bands at 4 k-points): 19 s on 4 vCPUs (AMD EPYC).", "Our DFT code, r²SCAN DFPT Γ-point phonons, permittivity and Born charges with their ground state (22 atoms, 48 k-points, further k-points of its own for the field's response): 86 s on 16 vCPUs (AMD EPYC).", "pydefect, finite-size charge corrections, 10 runs: 2 to 3 s each on 4 vCPUs (AMD EPYC), summing to 23 s.", "Its runs, timed or not, include those on the perfect crystal, and any on an element, but not those behind its hull of competing phases."]}}